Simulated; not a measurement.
{"formula": "CuAuTeSe3", "space_group": "P2_1/m", "property": "Seebeck coefficient against doping and temperature", "of": {"carriers": "holes"}, "method": {"name": "Boltzmann equation at a constant relaxation time, on r²SCAN's bands with spin–orbit coupling", "program": "The DFT code and BoltzTraP2 26.3.1", "known_error": "In our tests on six undoped semimetals at 300 K, it had the wrong sign in four, and missed the measured coefficients by 9 to 177 μV/K. In later tests with the DFT code on ScAs and WSi₂, whose bands overlap by over 1 eV, it had the right signs, and missed their small coefficients by up to 7 μV/K. In our tests on 18 doped crystals with gaps under 1 eV in r²SCAN, it missed 76 measured coefficients by 24 μV/K in the median, and nine in ten by under 100. Our checks add no k-points between the lines that a note describes, so a value can occasionally be off by several times what they show, above all where many bands cross near an edge, as in a supercell."}, "notes": ["Each mass is that of one parabolic band with as many holes and the same conductivity or Seebeck coefficient. Those are of the holes alone, and count the undoped crystal's own among them.", "The values without an axis are for grains of all orientations side by side. In so low a symmetry the axes are the conductivity's principal ones, which are found anew at each doping and temperature.", "While one sign of carrier conducts, the coefficient depends on how the relaxation time changes with energy, and not on its length. The second set of values has scattering in proportion to the density of states, which in doped crystals missed measurements by more, nearly always falling short, and sometimes had the wrong sign.", "Doping only moves the Fermi level in the static crystal's bands, which is crude at 10²¹ per cm³. Phonon drag and polarons are left out, and whether the crystal can be so doped or so heated isn't calculated.", "The remaining notes are on the crystal's structure and ground state.", "The ground state's two gaps alone don't show whether spin–orbit coupling has inverted the bands.", "r²SCAN puts Cu's and Ag's filled d levels too high, so such a compound's gap is typically 0.6 to 1.1 eV too narrow, and can close."], "caution": "Some of these results are doubtful; see the notes after them.", "values": {"net_doping_per_cm3": [1e+18, 1e+19, 1e+20, 1e+21], "seebeck_coefficient_microvolt_per_K": {"300 K": [22, 144, 89, 45], "600 K": [-9, 27, 140, 83], "900 K": [-20, -6, 104, 115]}, "seebeck_coefficient_with_scattering_by_density_of_states_microvolt_per_K": {"300 K": [0, 95, 42, null], "600 K": [-43, -22, 57, -19], "900 K": [-57, -52, 0, -6]}, "seebeck_coefficient_by_axis_microvolt_per_K": {"best conducting": {"300 K": [null, 174, 90, 28], "600 K": [-147, -39, 155, 63], "900 K": [-132, -122, 171, 98]}, "second": {"300 K": [-182, 212, 82, 28], "600 K": [32, -30, 134, 54], "900 K": [31, 42, 104, null]}, "third": {"300 K": [211, -108, 119, null], "600 K": [158, 174, 118, null], "900 K": [119, 130, null, null]}}, "conductivity_over_relaxation_time_1e18_per_ohm_m_s": {"300 K": [0.61, 0.83, 5.0, 29], "600 K": [2.4, 2.4, 4.7, 26], "900 K": [4.8, 4.8, 5.5, 23]}, "conductivity_over_relaxation_time_by_axis_1e18_per_ohm_m_s": {"best conducting": {"300 K": [0.69, 1.1, 6.8, 35], "600 K": [2.9, 2.7, 6.1, 31], "900 K": [6.5, 6.2, 6.0, 27]}, "second": {"300 K": [0.62, 0.99, 6.6, 27], "600 K": [2.3, 2.3, 5.8, 24], "900 K": [4.3, 4.3, 5.9, 22]}, "third": {"300 K": [0.52, 0.4, 1.6, null], "600 K": [1.9, 2.1, 2.3, null], "900 K": [3.6, 3.8, 4.7, 21]}}, "undoped_seebeck_coefficient_microvolt_per_K": {"300 K": 1, "600 K": -13, "900 K": -22}, "undoped_seebeck_coefficient_with_scattering_by_density_of_states_microvolt_per_K": {"300 K": -16, "600 K": -45, "900 K": -58}, "undoped_seebeck_coefficient_by_axis_microvolt_per_K": {"best conducting": {"300 K": null, "600 K": -152, "900 K": -133}, "second": {"300 K": null, "600 K": 32, "900 K": 30}, "third": {"300 K": 204, "600 K": 156, "900 K": 118}}, "undoped_conductivity_over_relaxation_time_1e18_per_ohm_m_s": {"300 K": 0.6, "600 K": 2.4, "900 K": 4.8}, "undoped_conductivity_over_relaxation_time_by_axis_1e18_per_ohm_m_s": {"best conducting": {"300 K": 0.7, "600 K": 3.0, "900 K": 6.5}, "second": {"300 K": 0.64, "600 K": 2.3, "900 K": 4.3}, "third": {"300 K": 0.48, "600 K": 1.8, "900 K": 3.6}}, "undoped_carriers_of_each_sign_per_cm3": {"300 K": 4.9e+18, "600 K": 2.2e+19, "900 K": 5.4e+19}, "fermi_level_below_the_valence_band_top_eV": {"300 K": [-0.02, 0.0, 0.1, 0.33], "600 K": [-0.03, -0.02, 0.07, 0.3], "900 K": [-0.05, -0.04, 0.03, 0.26]}, "conductivity_mass_in_electron_masses": {"300 K": [0.46, 0.47, 0.56, 0.98], "600 K": [0.58, 0.59, 0.65, 1.1], "900 K": [0.76, 0.77, 0.81, 1.2]}, "seebeck_mass_in_electron_masses": {"300 K": [0.63, 0.63, 0.68, 1.5], "600 K": [0.72, 0.73, 0.78, 1.4], "900 K": [0.92, 0.93, 0.97, 1.5]}, "highest_power_factor_over_relaxation_time_1e10_W_per_m_K2_s": {"300 K": null, "600 K": 18, "900 K": 30}, "doping_at_that_power_factor_per_cm3": {"300 K": null, "600 K": 1e+21, "900 K": 1e+21}, "seebeck_coefficient_at_that_power_factor_microvolt_per_K": {"300 K": null, "600 K": 83, "900 K": 115}, "with_a_coefficient_of_at_least_100_microvolt_per_K": {"highest_power_factor_over_relaxation_time_1e10_W_per_m_K2_s": {"300 K": 4.2, "600 K": 14}, "doping_at_that_power_factor_per_cm3": {"300 K": 6e+19, "600 K": 4e+20}, "seebeck_coefficient_at_that_power_factor_microvolt_per_K": {"300 K": 117, "600 K": 100}}, "gap_of_these_bands_eV": 0.05}, "structure": {"cell": {"a": 4.752, "b": 7.524, "c": 8.282, "beta": 96.91}, "sites": [["Cu", "2e", 0.4282, 0.25, 0.3453], ["Au", "2a", 0, 0, 0], ["Te", "2e", 0.6301, 0.25, 0.069], ["Se", "2e", 0.5705, 0.25, 0.6304], ["Se", "4f", 0.106, 0.5036, 0.3043]], "relaxed_in": "r²SCAN", "starting_structure": "a calculated one, made by putting other elements into a structure from the Materials Project or the Crystallography Open Database and relaxing it with the learned potential PET-OMat"}, "ground_state": {"method": "r²SCAN", "program": "dft", "energy_above_hull_meV_per_atom": 45, "magnetic_order": "none"}, "notes_on_the_results": {"notes": ["The undoped crystal's own electrons and holes change the coefficient by 10 μV/K or more up to 10¹⁹ per cm³ at 300 K, up to 10²⁰ at 600 K and up to 10²⁰ at 900 K, and the second set's often at heavier doping and lower temperature too. Those values, of which some even have their sign reversed, hang on the gap, and on giving electrons and holes the same relaxation time. r²SCAN usually makes a gap too narrow. HSE06 gives these bands a gap of 0.37 eV.", "The bands have a gap of 0.05 eV, against a gap or overlap of under 0.05 eV without spin–orbit coupling. A narrow gap or an overlap can change much with the method, and these results with it.", "Within 0.3 eV of their top, the valence bands have maxima at the zone-boundary point k = (0.5, 0, −0.5) (one valley), at a point near k = (0.48, 0.44, 0.02) (one valley, 0.29 eV lower) and at the zone-boundary point k = (0.5, 0, −0.5) (one valley, 0.29 eV lower). Here k is in the reciprocal axes of the conventional cell. Valleys with a barrier of under 15 meV between them count as one. Where two bands cross, the interpolation can make the crossing look like a valley.", "The sums count the calculated bands' states within 1.2 eV of the band edges, with BoltzTraP2's limit on the Fermi function's argument (fd._FD_XMAX) set to 60. For the second set, our script finds the mean squared velocity at each energy in bins of 0.005 meV, on up to eight randomly shifted k-meshes.", "BoltzTraP2 interpolated the bands from 1,921 k-points that symmetry leaves distinct, and misses further points near the edges by about 1 meV. The crystal's lattice planes lie up to 8.2 Å apart, so each k-point near a band edge was put on a line of 16 across the zone, at right angles to those planes. As a check, the sums were repeated with lines of half as many, and with a Fourier series that is smoother from one line to the next, and on a coarser mesh of the interpolated bands, each time with other random shifts. That changes the given tables of Seebeck coefficients and conductivities by 5% or less, with a coefficient's size taken as at least 86 μV/K and at most 500. Any that it changes by over 5%, or doesn't give, is null, as is an axis's coefficient wherever its conductivity is. So is any mass or power factor that rests on one, or itself changes by over 10%, or whose best doping isn't settled.", "If the real crystal has a gap, even HSE06 may leave it too narrow or closed, since the structure was relaxed without one, which can move the bonds that set it.", "The undoped values hang on the gap, and the coefficient above all on the assumption that electrons and holes have the same relaxation time. At 300 K the two sets disagree even in its sign, so the bands alone don't settle it.", "The highest power factor is sought among the dopings of 10¹⁷ to 10²¹ per cm³ that give the coefficient the carriers' own sign, and leave the Fermi level within 0.5 eV of the gap. At 600 and 900 K it is still rising at one of those limits. At 600 K its coefficient is under 100 μV/K in size, so the carriers' own conduction of heat would leave a poor thermoelectric."]}, "run_times": {"this_property": ["r²SCAN+SOC single point with band energies, 3 runs (12 atoms, 168 k-points): from 55 s (bands at 154 k-points) to 2.9 min (bands at 128 k-points) on 16 vCPUs, summing to 5.4 min.", "r²SCAN+SOC single point with band energies, 9 runs (12 atoms, 168 k-points): from 2.0 min to 6.2 min (both of those: bands at 182 k-points) on 16 vCPUs (Intel Xeon), summing to 34 min.", "BoltzTraP2, band interpolation and Boltzmann transport, 4 runs (12 atoms, 9 bands): from 10 s (965 irreducible k-points) to 38 s (1,921 irreducible k-points) on 4 vCPUs, summing to 90 s.", "BoltzTraP2, band interpolation and search for valleys (12 atoms, 9 bands, 292 irreducible k-points): 2 s on 4 vCPUs (Intel Xeon).", "Together these used 10 vCPU-hours."]}}